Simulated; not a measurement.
{"formula": "C30H22N8O2", "space_group": "P-1", "property": "effective masses", "method": {"name": "r²SCAN+rVV10 without spin–orbit coupling or phonons, as the bare bands' conductivity masses, averaged over each edge's carriers at 300 K", "program": "The DFT code and BoltzTraP2 26.3.1"}, "notes": ["A carrier's mass is the harmonic mean over directions.", "The distance to the next band is the least at one k-point, among the states within 0.1 eV of the edge.", "A density-of-states mass gives the effective density of states at 300 K, and can lie under the conductivity mass where a band isn't parabolic.", "Coordinates of k are in the reciprocal axes of the conventional cell."], "caution": "Some of these results are doubtful; see the notes after them.", "structure": {"cell": {"a": 5.786, "b": 8.382, "c": 13.459, "alpha": 75.58, "beta": 83.3, "gamma": 68.39}, "sites": [["C", "2i", 0.0564, 0.3078, 0.2852], ["C", "2i", 0.0525, 0.6891, 0.9754], ["C", "2i", 0.0876, 0.4468, 0.4079], ["C", "2i", 0.0762, 0.135, 0.7508], ["C", "2i", 0.1085, 0.2871, 0.1776], ["C", "2i", 0.0993, 0.6097, 0.5301], ["C", "2i", 0.1012, 0.7721, 0.6444], ["C", "2i", 0.1833, 0.25, 0.9804], ["C", "2i", 0.1881, 0.5531, 0.4394], ["C", "2i", 0.1684, 0.914, 0.6653], ["C", "2i", 0.2884, 0.1728, 0.7109], ["C", "2i", 0.3511, 0.235, 0.1378], ["C", "2i", 0.3884, 0.2122, 0.0379], ["C", "2i", 0.3775, 0.9483, 0.6173], ["C", "2i", 0.439, 0.0793, 0.6411], ["H", "2i", 0.0551, 0.7895, 0.1986], ["H", "2i", 0.207, 0.2369, 0.9016], ["H", "2i", 0.2173, 0.6486, 0.0202], ["H", "2i", 0.3261, 0.5978, 0.3914], ["H", "2i", 0.3351, 0.2727, 0.7336], ["H", "2i", 0.3732, 0.5137, 0.2298], ["H", "2i", 0.3834, 0.5128, 0.8358], ["H", "2i", 0.3969, 0.8929, 0.3934], ["H", "2i", 0.5058, 0.2101, 0.1846], ["H", "2i", 0.426, 0.8328, 0.9956], ["H", "2i", 0.4896, 0.8699, 0.5646], ["O", "2i", 0.478, 0.5774, 0.1908], ["N", "2i", 0.0164, 0.0086, 0.7293], ["N", "2i", 0.0906, 0.673, 0.878], ["N", "2i", 0.154, 0.4068, 0.3139], ["N", "2i", 0.181, 0.7254, 0.557]], "relaxed_in": "r²SCAN+rVV10", "starting_structure": "a measured one from the Crystallography Open Database"}, "values": {"electron_mass_mₑ": 8.9, "electron_masses_by_direction_mₑ": {"at 10° from a": 4.0, "at 4° from [1−1−1]": 18, "at 26° from the normal to the ac plane": 30}, "electron_density_of_states_mass_mₑ": 6.2, "effective_density_of_conduction_states_at_300_K_per_cm3": 3.8e+20, "conduction_bottom_at": "zone-boundary point k = (0, 0.5, 0)", "distance_to_the_next_conduction_band_eV": 0.98, "hole_mass_mₑ": 4.3, "hole_masses_by_direction_mₑ": {"at 19° from b": 2.0, "at 19° from the normal to the bc plane": 7.0, "at 3° from the normal to the ab plane": 20}, "hole_density_of_states_mass_mₑ": 4.0, "effective_density_of_valence_states_at_300_K_per_cm3": 2e+20, "valence_top_at": "zone-boundary point k = (0.5, 0, 0)", "distance_to_the_next_valence_band_eV": 0.11}, "ground_state": {"method": "r²SCAN+rVV10", "program": "dft", "energy_above_hull_meV_per_atom": 228, "magnetic_order": "none"}, "notes_on_the_results": {"notes": ["HSE06 puts the valence top at zone-boundary point k = (0, 0, 0.5), so the holes' masses may differ from these.", "The remaining notes are on the crystal's structure and ground state.", "Its volume ends 7% smaller than in the measured structure from which it began. The calculation leaves out thermal and zero-point expansion.", "In our tests on crystals of molecules, so narrow a gap in r²SCAN+rVV10 was typically 25 to 40% narrower than HSE06's, which may itself be too narrow."], "on_the_method": {"known_error": "We have no test on crystals of molecules or on bands as narrow as its electrons' and holes', whose masses depend strongly on the functional, and whose real carriers often hop as small polarons."}}, "run_times": {"this_property": ["r²SCAN+rVV10 single point with band energies, 4 runs (62 atoms, 24 k-points): from 10 s (bands at 53 k-points) to 94 s (bands at 320 k-points) on 16 vCPUs, summing to 3.2 min.", "BoltzTraP2, band interpolation and Boltzmann transport (62 atoms, 5 bands, 309 irreducible k-points): 3 s on 4 vCPUs (AMD EPYC).", "Together these used 52 vCPU-minutes."]}}